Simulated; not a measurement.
{"formula": "Rb2UO2F4", "space_group": "C2/m", "property": "electric field gradients and quadrupole couplings", "method": {"name": "r²SCAN", "program": "dft", "known_error": "In our tests on 74 crystals, 83 quadrupole couplings of various elements lay typically 10% from the measured ones, and within 25% four times in five, though small ones can be far off."}, "notes": ["The gradients are for atoms at rest. Vzz is the tensor's principal value of largest size. A coupling is the size of eQVzz/h, for the isotope's tabulated quadrupole moment Q (Stone, IAEA, INDC(NDS)-0833, 2021). The gradients are calculated with harder PAW data than usual, which can change the gradients at elements other than U by about a tenth.", "Spin–orbit coupling is left out, which can move the gradients at and beside U. In our tests it moved some heavy elements' by next to nothing, and Bi's in Bi₂Se₃ by over half.", "The remaining notes are on the crystal's structure and ground state.", "Where empty 5f levels set the gap, that in r²SCAN can be far narrower than a hybrid functional's, and we haven't tested it against measurement.", "With spin–orbit coupling a gap in r²SCAN is usually too narrow, so it needn't be nearer the real one than the gap without."], "caution": "Some of these results are doubtful; see the notes after them.", "structure": {"cell": {"a": 10.637, "b": 6.446, "c": 4.757, "beta": 92.04}, "sites": [["Rb", "4i", 0.3376, 0, 0.6952], ["U", "2a", 0, 0, 0], ["O", "4i", 0.1344, 0, 0.2457], ["F", "8j", 0.0919, 0.255, 0.7786]], "relaxed_in": "r²SCAN", "starting_structure": "a calculated one, made by putting other elements into a structure from the Materials Project or the Crystallography Open Database and relaxing it with the learned potential PET-OMat"}, "values": {"sites": {"Rb": {"Vzz_1e21_V_per_m2": -2.76, "asymmetry": 0.49, "isotope": "87Rb", "quadrupole_coupling_size_MHz": 8.91, "highest_NQR_line_MHz": 4.63}, "U": {"Vzz_1e21_V_per_m2": 85.5, "asymmetry": 0.6, "Vzz_axis": "towards a neighbouring O"}, "O": {"Vzz_1e21_V_per_m2": 1.09, "asymmetry": 0.23, "isotope": "17O", "quadrupole_coupling_size_MHz": 0.674, "highest_NQR_line_MHz": 0.2}, "F": {"Vzz_1e21_V_per_m2": -3.46, "asymmetry": 0.89}}}, "ground_state": {"method": "r²SCAN", "program": "dft", "energy_above_hull_meV_per_atom": 0, "magnetic_order": "none"}, "notes_on_the_results": {"notes": ["Where the asymmetry is near 1, Vzz's sign and axis say little."]}, "run_times": {"this_property": ["r²SCAN single point with electric field gradients (9 atoms, 240 k-points, 800 eV cutoff): 32 s on 4 vCPUs (AMD EPYC)."]}}